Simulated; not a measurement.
{"material": "amorphous SiO₂/largely crystalline HfO₂ with an oxide layer of 75% Ti and 25% Pr", "family": "dipole layers between amorphous silica and largely crystalline hafnia", "design": {"dopant": "Ti", "codopant": "Pr", "share": 25}, "added_cations_1e14_per_cm2": {"Pr": 1.81, "Ti": 5.44}, "method": "Learned potentials made this structure. NEP89 quenched the two films, and PET-MAD relaxed them, and then, with every mass set to 25 u, melted the middle of the stack at 5000 K, held it at 3200 K for 4.5 ps, cooled it to 1400 K in 9 ps and then to 100 K, and relaxed it. r²SCAN in our DFT code at 500 eV (PAW, Γ point, dipole correction) then relaxed it for up to 12 steps, towards 0.12 eV/Å. Atoms tagged 0 stayed where the potentials put them, and those tagged 2 moved as one body. The undoped stacks' and crystalline oxides' values were calculated beforehand in our DFT code, with the same PAW files. A threshold shift is the vacuum step of a blank, which is the same stack with a layer of HfO₂, less this stack's. The learned potential is poor for open 4f shells, so it melted La in place of Pr, and only the DFT relaxation tells the two apart. There Pr is trivalent, with its 4f electrons held in the core, so their levels are left out of the gap.", "check_against_measurements": "This method missed its check: for six elements, differences between mean shifts were 0.32 V off, where 0.25 was allowed and predicting no change gives 0.44. That supports a large change's direction, and not its size. The other quantities are unchecked. No measured shift was compared for Pr. Measured with Ti alone, in other stacks: about +0.25 V for 1 nm of its oxide (Maeng et al., Applied Physics Letters 96, 082905, 2010).", "limits": "There is no silicon channel, gate metal or fixed charge, and the layer was put at the interface by hand. The potentials have no explicit long-range electrostatics. PET-MAD's energies favour large dipoles more than r²SCAN's do, so it probably exaggerates differences between layers. The slab's free faces can set its gap. The melt's height is fixed by an assumed volume for each oxide, which the added thickness mostly repeats.", "note": "This is one small glass. Its step scatters from glass to glass by 0.6 to 1.2 V, depending on the layer, so only the mean of many is a prediction. A state's shares are as our DFT code divides it among the atoms, and another division would give other shares.", "caution": "Some of these results are doubtful; see the notes after them.", "zero_of_the_shifts": "The blank only adds HfO₂ to HfO₂, which should shift nothing, yet its vacuum step lies 0.26 ± 0.05 V from that of the stack with no layer, for an unknown cause. So the zero of these shifts is unsure by about that much, and those from the blank were mostly more negative than the measured ones. This layer's mean shift is negative from the blank and positive from the stack with no layer, so the calculation doesn't show which way it moves a threshold.", "threshold_shift_of_all_cells_V": {"mean": -0.144, "standard_error": 0.068, "cells": 127, "mean_from_the_stack_with_no_layer": 0.122}, "r2SCAN": {"vacuum_step_hafnia_less_silica_eV": -1.045, "slab_gap_eV": 3.285, "highest_filled_state_shares": {"O": 0.95, "Si": 0.01, "Hf": 0.04, "Ti": 0.0, "Pr": 0.0}, "lowest_empty_state_shares": {"O": 0.2, "Si": 0.01, "Hf": 0.01, "Ti": 0.77, "Pr": 0.01}, "threshold_shift_V": -0.582, "largest_force_left_eV_per_angstrom": 0.111, "dopants": {"Pr": {"effective_coordination_number": 4.89, "oxygen_bond_angstrom": 2.39, "share_of_its_oxygens_on_Si": 0.3, "share_of_its_oxygens_on_Hf": 0.4}, "Ti": {"effective_coordination_number": 4.12, "oxygen_bond_angstrom": 1.84, "share_of_its_oxygens_on_Si": 0.58, "share_of_its_oxygens_on_Hf": 0.33}}, "Si_O_Si_bridges": 39, "oxygens_on_one_Si": 19, "O_O_bonds": 0}, "structure_from_the_learned_potentials": {"cell_angstrom": [10.5, 10.5, 29.0], "elements": "O O O Si O Si Si Si O O O O O O Si O Si Si O O O O O O Si O Si O O Si Si Si O Si O O O Si Si O O O O O O O O Si O O O Si O Si O O O O O O Si O Si O Si O Si O Si O Si O O O O O O O Hf O O O O O O Hf Hf Hf O Hf O Hf O O Hf O O O O O O O O O O Hf O O Hf O O O O Hf O Hf Hf O O O O Hf O Hf O O Hf O O O Hf Hf O O Hf Hf Hf Hf O Hf Hf O O Hf O O O O O O O Ti O Ti O O O Pr O O Pr Ti Ti Ti Ti O O", "tags": "10100011111111100111100011000101010111110011101110101110000000100111000011211211212212221111122212121121122211221111222221211221111121222221222111111111111111111111111", "positions_angstrom": [[5.377, 7.718, 11.339], [4.009, 0.845, 5.702], [3.54, 0.962, 10.352], [4.506, 9.771, 5.817], [3.148, 3.468, 6.17], [2.521, 4.906, 6.766], [2.888, 4.963, 9.66], [9.038, 2.982, 9.199], [6.345, 3.766, 12.383], [4.129, 7.583, 14.139], [8.684, 1.209, 11.692], [2.139, 0.037, 12.502], [1.473, 5.547, 10.122], [9.059, 3.865, 12.481], [6.489, 3.904, 10.781], [4.399, 2.02, 8.062], [7.486, 9.611, 6.009], [3.986, 2.319, 9.598], [6.552, 5.471, 10.335], [4.676, 10.153, 12.291], [10.003, 6.212, 11.688], [7.993, 0.663, 5.868], [10.472, 0.589, 6.252], [8.596, 8.468, 5.594], [5.715, 9.294, 11.36], [8.826, 6.176, 13.998], [9.773, 7.464, 6.15], [3.448, 8.718, 5.106], [9.188, 4.302, 8.28], [3.451, 0.731, 11.954], [3.411, 1.947, 6.765], [7.917, 6.924, 15.107], [0.634, 7.739, 5.261], [2.37, 1.667, 16.609], [2.069, 1.305, 7.423], [4.248, 5.038, 13.965], [1.888, 7.046, 12.333], [9.725, 5.278, 12.981], [0.92, 6.73, 11.08], [7.724, 3.173, 10.081], [2.666, 6.396, 6.058], [0.243, 10.16, 8.648], [8.887, 8.987, 9.932], [2.766, 3.365, 9.84], [2.027, 3.501, 15.763], [9.349, 5.873, 6.078], [5.816, 9.792, 9.804], [2.552, 4.832, 16.513], [0.761, 8.0, 10.107], [8.902, 1.745, 8.146], [5.236, 3.078, 10.221], [9.834, 4.478, 6.791], [4.034, 5.792, 10.429], [9.678, 2.472, 11.856], [10.205, 2.775, 10.329], [1.863, 9.152, 6.946], [10.144, 7.732, 7.727], [6.03, 9.548, 5.236], [9.42, 3.087, 5.986], [0.948, 4.583, 6.94], [9.185, 1.55, 6.546], [3.348, 5.159, 8.124], [5.411, 6.604, 10.167], [7.209, 9.273, 7.572], [2.166, 7.961, 5.832], [0.27, 1.979, 12.988], [10.223, 8.68, 9.071], [3.647, 2.482, 17.321], [1.078, 0.036, 7.308], [4.611, 9.432, 7.415], [5.838, 8.989, 8.37], [5.655, 7.423, 8.758], [8.626, 2.282, 17.98], [4.219, 4.966, 16.588], [1.722, 4.305, 23.842], [6.022, 2.65, 18.185], [0.572, 7.794, 20.245], [4.161, 0.796, 23.891], [9.776, 0.772, 18.472], [0.854, 4.28, 20.242], [1.757, 2.558, 21.885], [8.395, 0.717, 19.983], [1.721, 0.805, 23.838], [6.973, 7.8, 23.842], [0.428, 6.344, 18.109], [5.598, 4.299, 22.368], [0.35, 4.302, 22.366], [8.266, 6.048, 23.466], [6.061, 5.928, 18.28], [7.391, 2.612, 19.734], [0.432, 9.529, 18.201], [1.7, 6.048, 19.609], [5.907, 4.267, 20.265], [4.163, 4.298, 23.892], [5.598, 0.797, 22.369], [9.411, 0.801, 23.894], [2.199, 6.176, 15.692], [1.759, 9.55, 21.884], [8.385, 9.756, 17.872], [9.414, 4.3, 23.892], [8.804, 7.5, 16.387], [6.804, 0.336, 15.836], [9.73, 2.553, 22.076], [3.341, 0.249, 16.767], [8.414, 4.338, 19.706], [8.265, 9.548, 23.467], [9.735, 9.553, 22.078], [4.482, 2.548, 22.078], [7.075, 9.612, 19.7], [1.55, 1.297, 15.199], [7.008, 6.051, 21.883], [9.733, 6.05, 22.073], [3.756, 5.964, 19.43], [4.572, 4.278, 18.575], [5.864, 7.873, 20.235], [0.733, 10.364, 13.9], [8.264, 2.55, 23.469], [4.483, 9.547, 22.076], [7.009, 9.544, 21.885], [6.973, 4.302, 23.839], [1.723, 7.799, 23.836], [4.558, 1.018, 18.512], [1.759, 6.047, 21.88], [9.782, 7.86, 18.182], [7.198, 8.359, 14.768], [4.483, 6.048, 22.076], [0.347, 0.804, 22.368], [5.87, 0.835, 20.189], [2.885, 8.206, 18.959], [8.3, 7.694, 19.505], [1.733, 9.536, 19.771], [1.82, 2.582, 19.684], [9.415, 7.798, 23.888], [0.513, 0.908, 20.178], [0.35, 7.799, 22.364], [5.601, 7.797, 22.369], [3.014, 6.047, 23.464], [3.013, 2.55, 23.467], [4.163, 7.797, 23.892], [7.281, 5.897, 19.847], [3.014, 9.546, 23.466], [7.007, 2.548, 21.886], [6.97, 0.799, 23.839], [4.734, 7.591, 18.534], [9.958, 9.414, 12.682], [1.707, 8.76, 14.622], [3.73, 2.145, 12.69], [9.594, 3.112, 15.357], [4.817, 7.694, 16.514], [2.276, 4.555, 18.098], [5.535, 9.634, 18.312], [4.872, 3.397, 13.422], [3.015, 0.566, 19.637], [0.587, 3.105, 14.546], [1.162, 1.772, 17.803], [9.587, 10.367, 15.33], [6.727, 5.831, 15.39], [4.767, 9.662, 15.192], [5.495, 2.593, 14.826], [7.098, 9.455, 12.16], [7.396, 2.74, 16.034], [8.719, 9.886, 11.539], [8.126, 9.614, 15.93], [2.343, 7.183, 14.094], [4.91, 6.193, 15.281], [3.711, 2.946, 19.762], [0.603, 4.812, 13.72]]}, "structure_after_r2SCAN": {"cell_angstrom": [10.5, 10.5, 29.0], "elements": "O O O Si O Si Si Si O O O O O O Si O Si Si O O O O O O Si O Si O O Si Si Si O Si O O O Si Si O O O O O O O O Si O O O Si O Si O O O O O O Si O Si O Si O Si O Si O Si O O O O O O O Hf O O O O O O Hf Hf Hf O Hf O Hf O O Hf O O O O O O O O O O Hf O O Hf O O O O Hf O Hf Hf O O O O Hf O Hf O O Hf O O O Hf Hf O O Hf Hf Hf Hf O Hf Hf O O Hf O O O O O O O Ti O Ti O O O Pr O O Pr Ti Ti Ti Ti O O", "tags": "10100011111111100111100011000101010111110011101110101110000000100111000011211211212212221111122212121121122211221111222221211221111121222221222111111111111111111111111", "positions_angstrom": [[5.537, 7.658, 11.343], [4.009, 0.845, 5.702], [3.62, 0.937, 10.368], [4.506, 9.771, 5.817], [3.148, 3.468, 6.17], [2.521, 4.906, 6.766], [2.943, 4.952, 9.667], [9.093, 2.971, 9.192], [6.485, 3.745, 12.354], [4.28, 7.489, 14.052], [8.794, 1.174, 11.714], [2.233, -0.099, 12.429], [1.528, 5.54, 10.098], [9.238, 3.8, 12.468], [6.564, 3.872, 10.756], [4.399, 2.02, 8.062], [7.486, 9.611, 6.009], [4.037, 2.299, 9.612], [6.611, 5.422, 10.258], [4.755, 10.06, 12.306], [10.119, 6.186, 11.687], [7.993, 0.663, 5.868], [10.472, 0.589, 6.252], [8.596, 8.468, 5.594], [5.814, 9.243, 11.355], [9.18, 6.051, 14.063], [9.773, 7.464, 6.15], [3.448, 8.718, 5.106], [9.188, 4.302, 8.28], [3.544, 0.654, 11.961], [3.411, 1.947, 6.765], [8.191, 6.812, 15.08], [0.634, 7.739, 5.261], [2.722, 1.589, 16.449], [2.069, 1.305, 7.423], [4.426, 4.93, 13.906], [2.023, 7.054, 12.27], [9.968, 5.182, 12.948], [1.009, 6.735, 11.055], [7.803, 3.123, 10.103], [2.666, 6.396, 6.058], [0.243, 10.16, 8.648], [8.921, 8.948, 9.954], [2.837, 3.357, 9.878], [2.41, 3.338, 15.643], [9.349, 5.873, 6.078], [5.85, 9.774, 9.813], [2.859, 4.693, 16.426], [0.823, 8.001, 10.078], [8.902, 1.745, 8.146], [5.312, 3.026, 10.226], [9.834, 4.478, 6.791], [4.097, 5.779, 10.424], [9.83, 2.409, 11.822], [10.296, 2.723, 10.277], [1.863, 9.152, 6.946], [10.144, 7.732, 7.727], [6.03, 9.548, 5.236], [9.42, 3.087, 5.986], [0.948, 4.583, 6.94], [9.185, 1.55, 6.546], [3.348, 5.159, 8.124], [5.481, 6.57, 10.148], [7.209, 9.273, 7.572], [2.166, 7.961, 5.832], [0.458, 1.885, 12.901], [10.248, 8.67, 9.072], [3.999, 2.367, 17.233], [1.078, 0.036, 7.308], [4.611, 9.432, 7.415], [5.838, 8.989, 8.37], [5.655, 7.423, 8.758], [9.011, 2.14, 17.86], [4.51, 4.898, 16.508], [2.156, 4.179, 23.712], [6.428, 2.533, 18.02], [0.96, 7.672, 20.112], [4.595, 0.67, 23.762], [10.175, 0.644, 18.352], [1.259, 4.151, 20.136], [2.191, 2.432, 21.755], [8.806, 0.597, 19.88], [2.155, 0.679, 23.708], [7.408, 7.673, 23.712], [0.791, 6.204, 17.989], [6.032, 4.173, 22.238], [0.784, 4.175, 22.236], [8.701, 5.922, 23.336], [6.443, 5.811, 18.149], [7.796, 2.485, 19.602], [0.81, 9.396, 18.08], [2.086, 5.915, 19.488], [6.315, 4.137, 20.128], [4.598, 4.172, 23.762], [6.032, 0.671, 22.24], [9.845, 0.674, 23.764], [2.431, 6.012, 15.601], [2.193, 9.423, 21.754], [8.738, 9.63, 17.81], [9.848, 4.174, 23.762], [9.044, 7.382, 16.38], [7.063, 0.185, 15.802], [10.164, 2.426, 21.946], [3.72, 0.176, 16.539], [8.816, 4.21, 19.587], [8.699, 9.421, 23.338], [10.169, 9.427, 21.948], [4.916, 2.421, 21.949], [7.465, 9.487, 19.587], [1.822, 1.172, 15.078], [7.442, 5.924, 21.753], [10.167, 5.924, 21.943], [4.129, 5.812, 19.294], [4.975, 4.136, 18.446], [6.25, 7.738, 20.109], [0.9, 10.248, 13.876], [8.698, 2.424, 23.339], [4.917, 9.42, 21.946], [7.444, 9.418, 21.755], [7.407, 4.176, 23.709], [2.157, 7.672, 23.706], [4.964, 0.888, 18.351], [2.193, 5.92, 21.75], [10.171, 7.723, 18.116], [7.529, 8.26, 14.683], [4.918, 5.921, 21.946], [0.781, 0.677, 22.239], [6.273, 0.728, 20.037], [3.261, 8.055, 18.841], [8.697, 7.563, 19.436], [2.131, 9.411, 19.639], [2.237, 2.471, 19.527], [9.849, 7.672, 23.759], [0.929, 0.782, 20.042], [0.784, 7.673, 22.234], [6.036, 7.671, 22.239], [3.448, 5.921, 23.334], [3.447, 2.423, 23.337], [4.597, 7.671, 23.763], [7.677, 5.764, 19.716], [3.449, 9.42, 23.336], [7.441, 2.422, 21.756], [7.404, 0.672, 23.709], [5.115, 7.455, 18.412], [10.03, 9.342, 12.713], [1.796, 8.62, 14.615], [3.85, 2.021, 12.767], [9.949, 3.085, 15.256], [5.12, 7.602, 16.387], [2.588, 4.38, 18.0], [5.918, 9.484, 18.199], [5.062, 3.289, 13.42], [3.411, 0.431, 19.443], [0.916, 3.005, 14.416], [1.53, 1.643, 17.662], [9.803, 10.392, 15.354], [6.957, 5.757, 15.258], [5.074, 9.537, 15.033], [5.773, 2.529, 14.795], [7.166, 9.468, 12.191], [7.786, 2.453, 15.9], [8.808, 9.85, 11.565], [8.406, 9.482, 15.912], [2.5, 7.085, 14.038], [5.142, 6.105, 15.163], [4.127, 2.818, 19.654], [0.908, 4.688, 13.544]]}, "notes_on_the_results": {"known_limit": "Where our DFT code holds a lanthanide's 4f shell in the core, it uses pslibrary's PAW files with an added f projector. That projector was set by agreement with VASP, so a repeat in VASP isn't wholly independent. "}, "run_times": ["melt and quench of 2 cells with the learned potential PET-MAD, 64 runs (167 atoms): 2,218 to 6,392 s each on 4 vCPUs (AMD EPYC, Intel Xeon).", "r²SCAN relaxation in our DFT code, 128 runs (167 atoms): 130 to 1,013 s each on 16 vCPUs (AMD EPYC, Intel Xeon).", "HSE06 single point in our DFT code, 4 runs (167 atoms): 500 to 757 s each on 16 vCPUs (AMD EPYC)."]}